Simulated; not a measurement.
{"formula": "GeV3O9", "space_group": "Cc", "property": "orbital make-up of the electronic states", "method": {"name": "r²SCAN+U (U = 1 eV on V), with Löwdin's projections of the states", "program": "our DFT code", "known_error": "In our tests on eleven compounds of Cr to Ni, VASP's U, which acts on other orbitals than our DFT code's, gave the d states 1 to 9 points more of the valence edge, in one made the lowest empty state another band's, and moved the d states' centre up by up to 0.4 eV and the anion's p down by up to 0.6 in the five where those were compared, while another choice of orbitals often changes a share by 10 to 60% of itself."}, "notes": ["Our DFT code projects the states on free atoms' orbitals, made orthogonal by Löwdin's method, and our own script averages over energy, so counts and shares are approximate.", "A shell's centre is the mean energy of the middle 80% of its filled states, over all its element's atoms, and its marks are the means around their 10% and 90% points. Its count includes its share of the bonds, so a formally empty shell has one too.", "What a shell has below the lowest energy that is counted, as in the 2s bands of N, O and F, is left out, so its count can be short.", "Energies are from the valence-band top, and states are counted down to −12 eV, or −17 for Ge 4s. A shell may have gaps between its marks, so its centre is a mean and needn't be a level. Weight in a distant band can pull a mark far out, and the centre too.", "The U lowers the filled states of the shell that it acts on and raises the empty ones, so these figures depend on its size.", "The shares of the highest filled and the lowest empty state are means over any states that are degenerate with them. Those within 0.3 eV can differ, since a flatter band nearby can outweigh that state.", "The rest of the states lies in shells that aren't named, such as most elements' outer s, or in no orbital, as between the atoms. Most metals' empty p shells aren't projected on, so their neighbours' counts and shares take in part of that weight.", "The remaining notes are on the crystal's structure and ground state.", "r²SCAN+U can choose the wrong magnetic order, or give one to a crystal that really has none.", "A U can give moments to a compound with one d electron that really has none, as it does the metal SrVO₃, and VO₂, whose ions really pair."], "caution": "The crystal's structure or ground state is in some doubt; see the notes after the results.", "values": {"filled_shells": {"Ge 4s": {"electrons_per_atom": 0.5, "centre_eV": -9.45, "lower_mark_eV": -9.5, "upper_mark_eV": -9.0}, "Ge 4p": {"electrons_per_atom": 0.8, "centre_eV": -6.76, "lower_mark_eV": -7.0, "upper_mark_eV": -5.6}, "V 3d": {"electrons_per_atom": 2.9, "centre_eV": -5.05, "lower_mark_eV": -6.7, "upper_mark_eV": -1.9}, "O 2p": {"electrons_per_atom": 4.8, "centre_eV": -4.35, "lower_mark_eV": -6.6, "upper_mark_eV": -2.6}}, "shares_within_0.3_eV_of_the_valence_band_top_percent": {"V 3d": 74, "O 2p": 22, "Ge 4s": 1, "the rest": 3}, "shares_within_0.3_eV_of_the_conduction_band_bottom_percent": {"V 3d": 72, "O 2p": 20, "Ge 4s": 2, "Ge 4p": 1, "the rest": 5}, "shares_of_the_highest_filled_state_percent": {"V 3d": 70, "O 2p": 26, "the rest": 4}, "shares_of_the_lowest_empty_state_percent": {"V 3d": 70, "O 2p": 19, "Ge 4s": 5, "the rest": 6}, "other_spins_edge_below_the_valence_band_top_eV": 2.11, "other_spins_edge_above_the_conduction_band_bottom_eV": 0.28, "top_and_bottom_have_opposite_spins": false}, "structure": {"cell": {"a": 13.851, "b": 6.866, "c": 9.884, "beta": 126.35}, "sites": [["Ge", "4a", 0, 0.2456, 0], ["V", "4a", 0.1199, 0.4023, 0.8116], ["V", "4a", 0.2525, 0.0196, 0.7529], ["V", "4a", 0.3738, 0.3994, 0.6811], ["O", "4a", 0.0108, 0.3586, 0.8379], ["O", "4a", 0.0848, 0.4554, 0.1475], ["O", "4a", 0.144, 0.1157, 0.0877], ["O", "4a", 0.188, 0.1707, 0.8139], ["O", "4a", 0.2508, 0.499, 0.504], ["O", "4a", 0.3257, 0.1645, 0.6955], ["O", "4a", 0.3542, 0.1287, 0.4131], ["O", "4a", 0.4156, 0.4678, 0.3511], ["O", "4a", 0.4866, 0.3719, 0.661]], "relaxed_in": "r²SCAN+U (U = 1 eV on V)", "starting_structure": "a calculated one from the Alexandria database"}, "ground_state": {"method": "r²SCAN+U", "program": "our DFT code", "energy_above_hull_meV_per_atom": 54, "magnetic_order": "ferromagnetic", "kind_of_order_is_decided_in_this_method": false}, "notes_on_the_results": {"notes": ["The remaining notes are on the crystal's structure and ground state.", "The magnetic order is undecided, since the lowest states are too close to rank with confidence.", "The electrons with a U may settle in several states, and this is the lowest that a search found in this cell."]}, "run_times": {"this_property": ["Our DFT code, r²SCAN+U single point with density of states (26 atoms, 5×5×5 k-mesh, 10×10×10 k-mesh for the density of states, spin-polarised): 5.8 min on 16 vCPUs (AMD EPYC)."]}}